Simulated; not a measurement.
{"formula": "MnCoPdAl", "space_group": "F-43m", "property": "magnetic ground state among collinear orders", "method": {"name": "r²SCAN", "program": "dft", "known_error": "On metals of V to Ni other than oxides and halides in our tests, it told rightly whether a magnet has a net moment or is an antiferromagnet in 82 of 96, made strong magnets' net moments 14% too large on average, and gave moments to 13 of 22 that have no magnetic order. Its competing phases and elements may have used any of our builds. Put on one zero, their energies agreed within 0.13 meV per atom in nine of ten, but about one magnetic run in fifty ended in another state."}, "notes": ["The moments are spins alone, and a site's is that within a sphere whose radius is about 0.4 of its atom's shortest bond.", "The polarisation is averaged over about 0.1 eV.", "Moments that are too large can reverse the polarisation's sign, as they do in iron.", "r²SCAN puts the magnetic metals Cr, Fe and Co too low in energy beside many of their compounds, so one that has been made can seem unstable, most of all where that element is among its competing phases.", "In our tests r²SCAN made most magnetic metals' net moments too large, a few by over half. A weak moment can be several times too large, and even a large one may not be real."], "caution": "Some of these results are doubtful; see the notes after them.", "structure": {"cell": {"a": 5.95}, "sites": [["Mn", "4a", 0, 0, 0], ["Co", "4c", 0.25, 0.25, 0.25], ["Pd", "4d", 0.75, 0.75, 0.75], ["Al", "4b", 0.5, 0.5, 0.5]], "relaxed_in": "r²SCAN", "starting_structure": "a calculated one from the Open Quantum Materials Database"}, "values": {"magnetic_order": "ferromagnetic", "kind_of_order_is_decided_in_this_method": true, "net_moment_μB_per_formula_unit": 5.05, "magnetisation_T": 1.12, "site_moments_μB": {"Mn": 3.63, "Co": 1.44, "Pd": 0.25, "Al": -0.09}, "spin_polarisation_at_fermi_level_percent": 59, "list_of_orders": [{"order": "parallel spins", "energy_meV_per_magnetic_atom": 0}, {"order": "parallel spins on Mn and Co with the smaller Co opposed", "energy_meV_per_magnetic_atom": 70}, {"order": "spins opposed in 1/4 of the Co–Mn pairs at 2.58 Å, half of the Mn–Mn pairs at 4.21 Å and none of the Co–Co pairs at 4.21 Å", "energy_meV_per_magnetic_atom": 112}, {"order": "Co opposed to Mn (spins opposed in all of the Co–Mn pairs at 2.58 Å, none of the Mn–Mn pairs at 4.21 Å and none of the Co–Co pairs at 4.21 Å)", "energy_meV_per_magnetic_atom": 335}]}, "ground_state": {"method": "r²SCAN", "program": "dft", "energy_above_hull_meV_per_atom": 20}, "notes_on_the_results": {"notes": ["By their coarse meshes of k-points, the list's energies can be several meV off.", "This is the lowest state found from nine collinear starts. The list's distances and energies, per Mn or Co atom, are from rougher runs with fewer k-points, on the structure relaxed from parallel spins. With the two compared states relaxed and with the full k-points, the best other state of short period (spins opposed in 1/4 of the Co–Mn pairs at 2.58 Å, half of Mn–Mn at 4.21 Å and half of Co–Co at 4.21 Å) lies 161 meV per Mn or Co atom higher. An order that turns over less often, as with two layers up and two down, or unevenly, as with one spin in four, lies closer to parallel spins, at +112 meV per Mn or Co atom in the rougher runs, but isn't counted as the best other state. At least one more order whose period is longer than the shortest in its direction lies closer too, and isn't counted either. The list leaves out further states, from +136 up.", "It isn't a half-metal: the minority spin has a gap of 0.27 eV, but the Fermi level lies 0.19 eV below it."]}}